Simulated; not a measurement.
{"fragment": "BHF", "formula": "BHF", "face": "Ru(0001)", "about": "Part of a network of reactions for the thermal atomic layer deposition of Ru on itself. The slab was cut from the crystal at rev-vdW-DF2's lattice (a = 2.711, c = 4.276 Å), and is 6.4 Å thick, with its lowest 50% of atoms held. In rev-vdW-DF2's tests of this slab with Cl, CO and an adatom, a finer k-mesh than the energies' moved an energy of adsorption by up to 0.01 eV (0.5%), a wider cell (where the site was the same) by 0.01 eV (0.6%), and more held layers by 0.07 eV (3.3%), where the percentages are of those energies' mean size.", "method": "Plane-wave PAW DFT. rev-vdW-DF2 made the structures and vibrations, from starts that learned potentials proposed, and r²SCAN+rVV10, optB88-vdW and RPBE are single points on those structures. optB88-vdW is close kin to rev-vdW-DF2, so their agreement shows little, and RPBE has no dispersion, so it binds large fragments too weakly. A star marks what is adsorbed. Each fragment is alone in its cell on a clean face, where a film that grows is crowded and rough. Energies are electronic, with no zero-point energy unless they say so. The slab is Ru64, with its lowest 32 atoms held, in a cell of 1.02 nm² by 22.5 Å, with a dipole correction. Its k-mesh is 2×2 shifted for structures and 3×3 shifted for energies, which are extrapolated from a Gaussian smearing of 0.2 eV. Each energy had a search for lower electronic states. rev-vdW-DF2's also tested for a magnet, and the other methods have spin only where it found one. Free molecules and solids were relaxed in rev-vdW-DF2 too, in cells and meshes of their own, and each method has one cutoff for them and the slab. Atoms count as bonded within 1.22 times the sum of their covalent radii plus 0.1 Å, and hollows of different stacking aren't told apart. Wavenumbers are with the slab held still, so by the reduced mass the stretch of a bond to one of its atoms is too low, by up to about half where that atom is much the lighter.", "search": "The learned potential PET-MAD relaxed 40 starts, which were made by docking it at random sites. Another learned potential relaxed 96 more starts. DFT relaxed 4 of the proposed structures.", "known_errors": ["Against 9 binding energies of H, O and small molecules on Ru, Rh and Ir, derived from measurements, the mean absolute error was 0.33 eV (29% of the mean size) in rev-vdW-DF2, 0.49 (43%) in r²SCAN+rVV10, 0.33 (29%) in optB88-vdW and 0.29 (25%) in RPBE. In rev-vdW-DF2, all of them were too strong. RPBE's error is mostly that of NH₃ and two alkanes, which it binds too weakly or not at all. In rev-vdW-DF2, 7 differences between them of over 0.2 eV (0.61 on average) were 25% off, and 100% had the right sign. So rev-vdW-DF2 missed our pass mark (0.2 eV and 25%, with differences under 50% off and 85% right in sign). Trends between faces are barely tested. No measured case had a halogen, a precursor or a large ligand, or was on Mo or a compound.", "A random 75 early fragments were searched again, about three times as hard and from another seed. In rev-vdW-DF2 that found a state over 0.1 eV lower (3% of a mean formation energy) in 6 of them, by at most 0.8 eV. The larger ones among them had had about 50 to 65 starts on PET-MAD, where later ones have 112."], "first_starts_that_became_something_else_on_PET-MAD": {"BF* + H*": 40}, "outcome": "No minimum was found in which it stays whole. In rev-vdW-DF2 the lowest of its starts relaxed to BF* + H*.", "run_times": ["a search for a fragment's poses with the learned potential PET-MAD (67 atoms): 139 s on 16 vCPUs (Intel Xeon).", "relaxations with a learned potential, and not DFT (67 atoms): 16 s on one shared H100.", "rev-vdW-DF2 relaxation of a slab, 5 runs (64 to 67 atoms): 29 to 589 s each on 16 vCPUs (AMD EPYC, Intel Xeon).", "rev-vdW-DF2 single point on a slab, with a search for lower electronic states, 2 runs (64 atoms): 16 to 310 s each on 16 vCPUs (AMD EPYC).", "r²SCAN+rVV10 single point on a slab, with a search for lower electronic states (64 atoms): 130 s on 16 vCPUs (AMD EPYC).", "optB88-vdW single point on a slab, with a search for lower electronic states (64 atoms): 32 s on 16 vCPUs (AMD EPYC).", "RPBE single point on a slab, with a search for lower electronic states (64 atoms): 24 s on 16 vCPUs (AMD EPYC)."]}